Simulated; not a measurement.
{"fragment": "SiCl4", "formula": "SiCl4", "covered_by": "Cl*, 6 in the cell, or 4.4 a nm²", "face": "Mo₃Si(110)", "about": "Part of a network of reactions for the thermal atomic layer deposition of Mo3Si on itself. The slab was cut from the crystal at rev-vdW-DF2's lattice (a = 4.891 Å), and is 6.7 Å thick, with its lowest 44% of atoms held and Si outermost. In rev-vdW-DF2 it had the lowest surface energy of 15 endings of 5 low-index faces that aren't polar, each in its smallest cell, at chemical potentials midway between those of the film's equilibria with its two neighbouring solids. In rev-vdW-DF2's tests of this slab with Cl, CO and an adatom, a finer k-mesh than the energies' moved an energy of adsorption by up to 0.008 eV (0.5%), a wider cell (where the site was the same) by 0.005 eV (0.3%), and more held layers by 0.05 eV (3.1%), where the percentages are of those energies' mean size.", "method": "Plane-wave PAW DFT in our DFT code. rev-vdW-DF2 made the structures and vibrations, from starts that learned potentials proposed, and r²SCAN+rVV10, optB88-vdW and RPBE are single points on those structures. optB88-vdW is close kin to rev-vdW-DF2, so their agreement shows little. RPBE has no dispersion, so it binds large fragments too weakly, to the slab and to each other. A star marks what is adsorbed. Energies are electronic, with no zero-point energy unless they say so. PET-MAD ran with D3 dispersion. The slab is Mo48Si24, with its lowest 32 atoms held, in a cell of 1.35 nm² by 25 Å, with a dipole correction. Its k-mesh is 2×2 shifted for structures and 3×3 shifted for energies, which are extrapolated from a Gaussian smearing of 0.2 eV. Each energy had a search for lower electronic states. rev-vdW-DF2's also tested for a magnet, and the other methods have spin only where it found one. In a bond or a structure the slab's atoms are marked (s) and the layer's (l), and z is from the slab's highest atom under the layer alone. Atoms count as bonded within 1.22 times the sum of their covalent radii plus 0.1 Å, and hollows of different stacking aren't told apart. Wavenumbers are with the slab held still, so by the reduced mass the stretch of a bond to one of its atoms is too low, by up to about half where that atom is much the lighter. The layer is held still too, so the stretch of a heavy atom's bond to one of its light atoms can be several times too low. The layer's copies are spectators, and whatever the equation names is added to them. Every structure has that same count, which stay whole on the slab but are arranged anew, and its energy is taken against the layer alone, as its own search arranged it, which needn't be the lowest way. What is added can squeeze the spectators into the rest of a small cell, which can cost more than on a wide face at this coverage. Only a metal atom that is added, bare or in a complex, may bond to spectators, and not if one of its ligands is their like. Any other bond to one counts as another species, and so as another step. Whether such a layer would form, or last at a process's temperature, isn't tested here.", "the_layer_alone_in_rev-vdW-DF2": {"copies_by_their_bonds": {"Cl to 1 Mo and 1 Si": 6}}, "known_errors": ["Against 9 binding energies of H, O and small molecules on Ru, Rh and Ir, derived from measurements, the mean absolute error was 0.33 eV (29% of the mean size) in rev-vdW-DF2, 0.49 (43%) in r²SCAN+rVV10, 0.33 (29%) in optB88-vdW and 0.29 (25%) in RPBE. In rev-vdW-DF2, all of them were too strong. RPBE's error is mostly that of NH₃ and two alkanes, which it binds too weakly or not at all. In rev-vdW-DF2, 7 differences between them of over 0.2 eV (0.61 on average) were 25% off, and 100% had the right sign. So rev-vdW-DF2 missed our pass mark (0.2 eV and 25%, with differences under 50% off and 85% right in sign). Trends between faces are barely tested. No measured case had a halogen, a precursor or a large ligand, or was on Mo or a compound.", "That check is of clean faces. Among spectators only two values were checked, water's binding among O on Ru and CO's barrier to burning among O on Rh (with 0.44 of a layer, against the measured 0.5), and the mean absolute error was 0.18 eV (20% of the mean size) in rev-vdW-DF2, 0.33 (37%) in r²SCAN+rVV10, 0.18 (21%) in optB88-vdW and 0.27 (30%) in RPBE. These are too few for a pass.", "A lower arrangement may exist. A fragment that is no step's reactant has seldom had such a start.", "Of 161 random states and tops on covered faces, a search twice as long from another seed found one lower by over 0.1 eV for 29 (18%), by 1.12 eV at most, and only a higher one for 25. It found one for 1 of the 2 that had none.", "In 14 random cases with no spin in the narrower cells, VASP's r²SCAN+rVV10 gave the saddles' heights over their two ends within 0.008 eV of this program's on average (1.0% of their mean size), and 0.04 eV at worst."], "search": "The learned potential PET-MAD relaxed 56 starts, and then 32 changes to the lowest. The starts brought the free molecule down onto the layer or into a hole in it, or took its poses from the clean face, so a lower form may lie behind a barrier. Another learned potential relaxed the lowest again. DFT relaxed 6 of the proposed structures.", "reaction": "SiCl4(g) → SiCl4*", "its_energy_eV": {"covered": {"rev-vdW-DF2": -0.51, "r²SCAN+rVV10": -0.58, "optB88-vdW": -0.65, "RPBE": 0.51, "range": "1.16 eV, 206% of their mean size (0.14 eV without RPBE)", "signs": "differ, but only by RPBE's"}, "clean": {"rev-vdW-DF2": -0.43, "r²SCAN+rVV10": -0.47, "optB88-vdW": -0.54, "RPBE": 0.3}}, "rise_from_the_clean_face_eV": {"rev-vdW-DF2": -0.08, "r²SCAN+rVV10": -0.11, "optB88-vdW": -0.11, "RPBE": 0.21, "range": "0.32 eV, 251% of their mean size (0.03 eV without RPBE)", "signs": "differ, but only by RPBE's"}, "in_rev-vdW-DF2": {"bonded": "Cl to 1 Mo", "bonded_on_the_clean_face": "no bond to the slab", "bonds_to_the_slab_Å": {"Cl4–Mo(s)": [2.96]}, "own_bonds_Å": {"Cl1–Si2": 2.04, "Si2–Cl3": 2.03, "Si2–Cl4": 2.07, "Si2–Cl5": 2.03}, "bader_charge_e": -0.02, "bader_charges_e": {"Cl1": -0.72, "Si2": 2.85, "Cl3": -0.71, "Cl4": -0.73, "Cl5": -0.71}, "work_function_eV": {"the_layer_alone": 5.11, "with_it": 4.68}, "wavenumbers_cm-1": "19 26 37 42 46 65 139 146 200 205 207 383 539 581 598", "to_the_nearest_spectators_Å": ["Cl3–Cl(l) 3.57", "Cl4–Cl(l) 3.76", "Cl3–Cl(l) 3.83"], "structure_Å": "Cl1 0.00 0.00 2.91; Si2 0.40 1.89 3.56; Cl3 2.39 2.28 3.41; Cl4 -0.65 3.27 2.42; Cl5 -0.22 2.10 5.48; Mo(s) -0.65 2.98 -0.52; Cl(l) 4.63 0.11 1.68; Cl(l) -3.37 5.76 1.70; Cl(l) 2.99 5.67 1.73"}, "notes": ["SiCl4* is bound differently on the clean face (no bond to the slab), so the two faces' values are of unlike states."], "run_times": ["a search for a fragment's layers with the learned potential PET-MAD (92 atoms): 3,029 s on 16 vCPUs (AMD EPYC).", "anneals by molecular dynamics, and relaxations with a learned potential, and not DFT (78 atoms): 100 s on one shared H100.", "relaxations with a learned potential, and not DFT, 2 runs (78 to 83 atoms): 1 s each on one shared H100.", "rev-vdW-DF2 relaxation of a slab in our DFT code, 10 runs (78 to 83 atoms): 60 to 855 s each on 16 vCPUs (AMD EPYC, Intel Xeon).", "rev-vdW-DF2 single point on a slab in our DFT code, with a search for lower electronic states, 5 runs (78 to 83 atoms): 35 to 1,051 s each on 16 vCPUs (AMD EPYC, Intel Xeon).", "a search for a fragment's poses with the learned potential PET-MAD (77 atoms): 465 s on 16 vCPUs (AMD EPYC).", "a search for a fragment's poses among spectators with the learned potential PET-MAD (83 atoms): 175 s on 16 vCPUs (Intel Xeon).", "r²SCAN+rVV10 single point on a slab in our DFT code, with a search for lower electronic states, 2 runs (78 to 83 atoms): 146 to 153 s each on 16 vCPUs (AMD EPYC).", "optB88-vdW single point on a slab in our DFT code, with a search for lower electronic states, 2 runs (78 to 83 atoms): 55 s each on 16 vCPUs (AMD EPYC).", "RPBE single point on a slab in our DFT code, with a search for lower electronic states, 2 runs (78 to 83 atoms): 29 to 42 s each on 16 vCPUs (AMD EPYC).", "rev-vdW-DF2 force constants of an adsorbate by finite differences in our DFT code (83 atoms): 440 s on 16 vCPUs (AMD EPYC)."]}